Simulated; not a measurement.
{"material": "Fm-3m NbN(100) on Pm-3m ZrRu(110)", "family": "joints between two conductors", "design": {"substrate": "ZrRu", "film": "NbN", "fit": 1}, "method": "One abrupt interface between two stoichiometric slabs in vacuum, at 0 K, with the film strained to the substrate. Indices are on the axes of each space group's standard setting. Each crystal was relaxed beforehand in r²SCAN+rVV10 in VASP. The learned potential PET-MAD ranked its faces and endings, and with D3 chose the arrangement, and but for magnetic metals and some other magnets set the film's thinning and inner displacements and each slab's far face, which DFT holds as they are. r²SCAN+rVV10 in our DFT code (PAW, 480 eV, dipole correction) relaxed up to 6 Å on each side of the interface, and the same atoms of each slab alone, for up to three pairs of endings. The values are those of the pair with the highest work of separation less the cost of its two cuts, which is the potential's less what the bare slabs gain in DFT.", "check_against_measurements": {"summary": "The works were compared with published values for 30 pairs. The 6 pairs of solid elements, whose values rest on estimated surface energies, were 0.27 J/m² off (root mean square), but the 24 of a metal on a carbide, nitride or boride, mostly measured as liquid drops and then raised by 28% (the median by which the solid metals' calculated surface energies exceed their liquids' measured surface tensions), were 1.3 J/m² too high on average, and their differences hardly beat predicting none (1.15 against 1.26 J/m²). The work functions of 41 faces, nearly all of elements, were 0.31 eV off, and 0.11 eV too low on average. Works between other compounds, and the distance, are unchecked. About a fifth of the library was added after this comparison: most of its magnets, ordered alloys and semimetals, every crystal of over 24 atoms, and those with Pr, Nd or a noble gas.", "properties": {"work of separation": {"bar": "missed, with an error in a change of 1.18 J/m², against a bar of 0.45 and 1.44 for predicting no change", "least_change_taken_as_resolved": "1.45 J/m²"}, "contact potential": {"bar": "missed, with an error in a change of 0.41 eV, against a bar of 0.30 and 0.82 for predicting no change", "least_change_taken_as_resolved": "0.45 eV"}}}, "warnings": ["Nothing tests how far the two crystals would react in time, or whether this interface could be grown. Other faces, endings or oxygen contents can give very different values."], "substrate": {"formula": "ZrRu", "space_group": "Pm-3m", "lattice_lengths_A": [3.254, 3.254, 3.254], "face": "(110)", "cells_in_the_ending": 1, "outer_planes_before_relaxing": "ZrRu, ZrRu at 2.3 Å", "on_the_relaxed_bare_face": "each element's outermost atom lies at a depth of 0.0 Å for Zr and 0.2 Å for Ru", "bare_work_function_eV": 4.3}, "film": {"formula": "NbN", "space_group": "Fm-3m", "lattice_lengths_A": [4.404, 4.404, 4.404], "face": "(100)", "cells_in_the_ending": 1, "outer_planes_before_relaxing": "NbN, NbN at 2.2 Å", "on_the_relaxed_bare_face": "each element's outermost atom lies at a depth of 0.0 Å for N and 0.3 Å for Nb", "note": "The lattice lengths are the unstrained crystal's, and the bare levels the strained film's.", "bare_work_function_eV": 3.24}, "fit": "3 cells of NbN(100) on 2 of ZrRu(110), with [011] along [001], in 30.0 Å² and 56 atoms; the film is strained by +4.5% and −1.5% in the plane and −0.3% along its normal", "values": {"work_of_separation_J_per_m2": 3.29, "shortest_distance_across_A": 2.38, "contact_potential_eV": -1.07}, "standard_errors": {}, "definitions": {"work_of_separation_J_per_m2": "The energy to part the interface into two relaxed slabs, with the film still strained.", "shortest_distance_across_A": "The shortest distance between an atom of the substrate and one of the film.", "contact_potential_eV": "The film's work function less the substrate's, on the bare faces that join."}, "search": ["the learned potential PET-MAD, with D3's dispersion, relaxed 32 placings, and has a work of separation of 3.27 J/m² for this one", "ZrRu ends, before relaxing and in one cell of its face, in ZrRu, ZrRu at 2.3 Å", "NbN ends, before relaxing and in one cell of its face, in NbN, NbN at 2.2 Å"], "other_endings": [], "bonding": "shortest distance across 2.38 Å (N–Zr, the film's atom first); contacts within 1.17 times their covalent radii and 0.7 Å of both atoms' shortest: N–Zr 6.7 per nm² at 2.38 Å, Nb–Ru 10.0 per nm² at 2.41–3.11 Å", "structure": {"cell_A": [[3.254, 0.0, 0.0], [0.0, 9.204, 0.0], [0.0, 0.0, 35.84]], "symbols": "Zr Ru Zr Ru Zr Ru Zr Ru Zr Ru Zr Ru Zr Ru Zr Ru Zr Ru Zr Ru Nb N Nb N Nb N Nb N Nb N Nb N Nb N Nb N Nb N Nb N Nb N Nb N Nb N Nb N Nb N Nb N Nb N Nb N", "substrate_atoms": 20, "positions_from_the_learned_potential_A": [[0.01, 0.0, 6.52], [1.63, 2.3, 6.77], [0.01, 2.3, 8.84], [1.63, 9.2, 8.86], [0.0, 0.0, 11.17], [1.63, 2.3, 11.17], [0.0, 2.3, 13.4], [1.63, 0.0, 13.48], [3.25, 0.06, 15.92], [1.62, 2.3, 15.51], [0.01, 4.6, 6.52], [1.63, 6.9, 6.77], [0.01, 6.9, 8.84], [1.63, 4.6, 8.86], [0.0, 4.6, 11.17], [1.63, 6.9, 11.17], [0.0, 6.9, 13.56], [1.63, 4.6, 13.48], [3.25, 4.54, 15.92], [1.63, 6.9, 15.69], [3.12, 6.9, 29.06], [1.49, 8.43, 29.32], [1.49, 8.43, 27.13], [3.12, 6.9, 26.97], [3.12, 6.9, 24.81], [1.49, 8.43, 24.81], [1.83, 8.46, 22.66], [0.21, 6.9, 22.69], [3.09, 6.9, 20.53], [1.49, 8.46, 20.52], [1.64, 8.29, 18.37], [0.01, 6.9, 18.36], [3.12, 3.83, 29.06], [1.49, 5.37, 29.32], [1.49, 5.36, 27.13], [3.12, 3.83, 26.97], [3.12, 3.83, 24.81], [1.49, 5.36, 24.81], [1.83, 5.34, 22.66], [0.2, 3.82, 22.66], [3.12, 3.79, 20.48], [1.49, 5.34, 20.52], [1.65, 5.5, 18.37], [3.23, 3.87, 18.23], [3.12, 0.76, 29.06], [1.49, 2.3, 29.32], [1.49, 2.3, 27.13], [3.12, 0.76, 26.97], [3.12, 0.76, 24.81], [1.49, 2.29, 24.81], [1.8, 2.3, 22.57], [0.2, 0.78, 22.66], [3.13, 0.81, 20.48], [1.51, 2.3, 20.29], [1.57, 2.29, 17.92], [3.22, 0.72, 18.23]], "relaxed_positions_A": [[0.01, 0.0, 6.52], [1.63, 2.3, 6.77], [0.01, 2.3, 8.84], [1.63, 9.2, 8.86], [0.0, 0.0, 11.17], [1.63, 2.3, 11.17], [-0.0, 2.3, 13.41], [1.63, 0.02, 13.45], [3.25, 0.05, 15.93], [1.62, 2.3, 15.56], [0.01, 4.6, 6.52], [1.63, 6.9, 6.77], [0.01, 6.9, 8.84], [1.63, 4.6, 8.86], [0.0, 4.6, 11.17], [1.63, 6.9, 11.17], [-0.0, 6.9, 13.52], [1.63, 4.58, 13.45], [3.25, 4.55, 15.93], [1.63, 6.9, 15.62], [3.04, 6.9, 29.06], [1.41, 8.44, 29.33], [1.42, 8.44, 27.14], [3.04, 6.9, 26.97], [3.04, 6.9, 24.82], [1.41, 8.44, 24.82], [1.86, 8.44, 22.76], [0.18, 6.9, 22.62], [3.25, 6.9, 20.44], [1.62, 8.47, 20.57], [1.65, 8.27, 18.41], [0.02, 6.9, 18.19], [3.04, 3.84, 29.06], [1.41, 5.37, 29.33], [1.42, 5.37, 27.14], [3.04, 3.84, 26.97], [3.04, 3.83, 24.82], [1.41, 5.37, 24.82], [1.86, 5.36, 22.76], [0.16, 3.82, 22.65], [3.19, 3.75, 20.48], [1.62, 5.33, 20.57], [1.65, 5.53, 18.41], [3.25, 3.9, 18.22], [3.04, 0.77, 29.06], [1.41, 2.3, 29.33], [1.42, 2.3, 27.14], [3.04, 0.77, 26.97], [3.04, 0.77, 24.82], [1.41, 2.3, 24.82], [1.76, 2.3, 22.52], [0.16, 0.78, 22.65], [3.19, 0.85, 20.48], [1.57, 2.3, 20.25], [1.63, 2.3, 17.97], [3.25, 0.7, 18.22]], "largest_force_eV_per_A": 0.069}, "run_times": ["structure search with the learned potential PET-MAD and D3 (56 atoms): 102 s on 16 vCPUs (Intel Xeon).", "r²SCAN+rVV10 relaxation of a slab in our DFT code, 3 runs (20 to 56 atoms): 33 to 211 s each on 16 vCPUs (AMD EPYC, Intel Xeon).", "r²SCAN+rVV10 single point of a slab in our DFT code, 3 runs (20 to 56 atoms): 22 to 84 s each on 16 vCPUs (Intel Xeon)."]}